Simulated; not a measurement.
{"formula": "SrY3Pt8", "space_group": "P3m1", "property": "electric field gradients and quadrupole couplings", "method": {"name": "r²SCAN", "program": "dft", "known_error": "These runs use's own PAW data, which differ from the ground state's."}, "notes": ["The gradients are for atoms at rest. Vzz is the tensor's principal value of largest size. A coupling is the size of eQVzz/h, for the isotope's tabulated quadrupole moment Q (Stone, IAEA, INDC(NDS)-0833, 2021). A site's number counts its element's sites in the structure's order.", "Spin–orbit coupling is left out, which can move the gradients at and beside Pt. In our tests it moved some heavy elements' by next to nothing, and Bi's in Bi₂Se₃ by over half."], "caution": "Some of these results are doubtful; see the notes after them.", "values": {"sites": {"Sr": {"Vzz_1e21_V_per_m2": 0.06, "asymmetry": 0.0, "isotope": "87Sr", "quadrupole_coupling_size_MHz": 0.445, "highest_NQR_line_MHz": 0.074}, "Y1": {"Vzz_1e21_V_per_m2": 0.75, "asymmetry": 0.0}, "Y2": {"Vzz_1e21_V_per_m2": -0.23, "asymmetry": 0.0}, "Y3": {"Vzz_1e21_V_per_m2": -0.97, "asymmetry": 0.0}, "Pt1": {"Vzz_1e21_V_per_m2": -9.69, "asymmetry": 0.0, "Vzz_axis": "along c"}, "Pt2": {"Vzz_1e21_V_per_m2": -11.9, "asymmetry": 0.0, "Vzz_axis": "along c"}, "Pt3": {"Vzz_1e21_V_per_m2": -21.8, "asymmetry": 0.22, "Vzz_axis": "at right angles to c"}, "Pt4": {"Vzz_1e21_V_per_m2": -19.3, "asymmetry": 0.34, "Vzz_axis": "at right angles to c"}}}, "structure": {"cell": {"a": 5.449, "c": 8.888}, "sites": [["Sr", "1a", 0, 0, 0], ["Y", "1a", 0, 0, 0.37], ["Y", "1b", "1/3", "2/3", 0.5024], ["Y", "1b", "1/3", "2/3", 0.8706], ["Pt", "1c", "2/3", "1/3", 0.4358], ["Pt", "1c", "2/3", "1/3", 0.9361], ["Pt", "3d", 0.4976, 0.5024, 0.1911], ["Pt", "3d", 0.8351, 0.1649, 0.6817]], "relaxed_in": "r²SCAN", "starting_structure": "a calculated one from the Alexandria database"}, "ground_state": {"method": "r²SCAN", "program": "dft", "energy_above_hull_meV_per_atom": 110, "magnetic_order": "none"}, "notes_on_the_results": {"notes": ["By Löwdin's projections in the DFT code, Pt2's d orbitals hold 9.04 electrons, and dxy + dx²−y² − (dxz + dyz)/2 − dz² is +0.15, with z along the axis of Vzz; Pt3's d orbitals hold 9.00 electrons, and dxy + dx²−y² − (dxz + dyz)/2 − dz² is +0.10, with z along the axis of Vzz; Pt4's d orbitals hold 8.98 electrons, and dxy + dx²−y² − (dxz + dyz)/2 − dz² is +0.08, with z along the axis of Vzz. These counts move charge from anions to cations, so they compare only between sites with like neighbours, and to about 0.03 electron. A positive imbalance makes Vzz more positive, but uneven p orbitals, which aren't counted, often outweigh it.", "The gradient at Pt1, Pt2, Pt3 and Pt4 is what is left of large parts that cancel.", "At Sr, Y1, Y2 and Y3, a coarser mesh of k-points may change the gradient by up to a quarter, or by 0.04 × 10²¹ V/m² where it is small.", "We haven't compared a gradient at Pt1, Pt2, Pt3 and Pt4 with measurement, so the known error doesn't cover it."]}, "run_times": {"this_property": ["r²SCAN single point with electric field gradients (12 atoms, 972 k-points): 88 s on 4 vCPUs (Intel Xeon).", "r²SCAN single point with electric field gradients on a coarser k-mesh as a check (12 atoms, 450 k-points): 1.8 min on 4 vCPUs (Intel Xeon).", "r²SCAN single point (12 atoms, 450 k-points): 74 s on 4 vCPUs (Intel Xeon).", "Together these used 18 vCPU-minutes."]}}